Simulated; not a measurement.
{"formula": "Nb2Pd9Ga", "space_group": "P4/mmm", "property": "plasma frequency and Fermi velocity", "method": {"name": "r²SCAN", "program": "The DFT code and BoltzTraP2 26.3.1", "known_error": "In our tests on 28 metals, its plasma frequencies missed the measured ones by 13% in the median and were mostly too high, most of all in the magnets Fe and FeSn, at 1.7 and 2.6 times the measured."}, "notes": ["BoltzTraP2 interpolated the bands from 728 irreducible k-points. The sums over the Fermi surface are at 300 K, without spin–orbit coupling. The plasma frequency is Drude's, unscreened. All electrons are taken to have one mean free path λ, which isn't calculated. Correlations that make electrons heavier are left out."], "caution": "The crystal's structure or ground state is in some doubt; see the notes after the results.", "values": {"plasma_frequency_eV": 2.85, "rms_fermi_velocity_1e5_m_per_s": 2.43, "resistivity_times_mean_free_path_1e-16_ohm_m2": 17.3, "lowest_plasma_frequency_eV": 2.43, "highest_plasma_frequency_eV": 3.04, "resistivity_times_mean_free_path_along_best_axis_1e-16_ohm_m2": 15.0, "resistivity_times_mean_free_path_along_worst_axis_1e-16_ohm_m2": 24.9}, "structure": {"cell": {"a": 3.917, "c": 11.805}, "sites": [["Nb", "2g", 0, 0, 0.3275], ["Pd", "1c", 0.5, 0.5, 0], ["Pd", "2e", 0, 0.5, 0.5], ["Pd", "2h", 0.5, 0.5, 0.3346], ["Pd", "4i", 0, 0.5, 0.1679], ["Ga", "1a", 0, 0, 0]], "relaxed_in": "r²SCAN", "starting_structure": "a calculated one from the Alexandria database"}, "ground_state": {"method": "r²SCAN", "program": "dft", "energy_above_hull_meV_per_atom": 44, "magnetic_order": "none", "kind_of_order_is_decided_in_this_method": false}, "notes_on_the_results": {"notes": ["The plasma frequency is 3.04 eV in the ab plane and 2.43 along c, with a root mean square of 2.85. On their own k-mesh, these sums have 0.80 states per eV and atom at the Fermi level.", "The resistivity times λ is 15.0 × 10⁻¹⁶ Ω m² in the ab plane and 24.9 along c, with a harmonic mean of 17.3.", "The remaining notes are on the crystal's structure and ground state.", "The magnetic order is undecided, since the lowest states are too close to rank with confidence."]}, "run_times": {"this_property": ["r²SCAN single point with band energies (12 atoms, 256 k-points, bands at 56 k-points): 37 s on 4 vCPUs (Intel Xeon).", "r²SCAN single point with band energies, 6 runs (12 atoms, 256 k-points): from 9 s (bands at 300 k-points) to 49 s (bands at 728 k-points) on 16 vCPUs, summing to 2.7 min.", "BoltzTraP2, band interpolation and Boltzmann transport, 4 runs (12 atoms, 8 bands): from 4 s (56 irreducible k-points) to 14 s (728 irreducible k-points) on 4 vCPUs (AMD EPYC), summing to 32 s.", "Together these used 48 vCPU-minutes."]}}